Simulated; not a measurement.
{"step": "N2H4* → 2 NH2*", "covered_by": "acac*, 2 in the cell, or 1.3 a nm²", "abbreviations": {"acac": "acetylacetonate, C5H7O2"}, "face": "Rh(111)", "about": "Part of a network of reactions for the thermal atomic layer deposition of Rh on itself. The slab was cut from the crystal at rev-vdW-DF2's lattice (a = 3.811 Å), and is 6.6 Å thick, with its lowest 50% of atoms held. In rev-vdW-DF2's tests of this slab with Cl, CO and an adatom, a finer k-mesh than the energies' moved an energy of adsorption by up to 0.01 eV (0.6%), a wider cell (where the site was the same) by 0.04 eV (2.1%), and more held layers by 0.06 eV (3.0%), where the percentages are of those energies' mean size. The clean slab has no moment in rev-vdW-DF2, but r²SCAN+rVV10 has a magnetic state that is 3 meV an atom lower, which isn't used.", "method": "Plane-wave PAW DFT in our DFT code. rev-vdW-DF2 made the structures and vibrations, from starts that learned potentials proposed, and r²SCAN+rVV10, optB88-vdW and RPBE are single points on those structures. optB88-vdW is close kin to rev-vdW-DF2, so their agreement shows little. RPBE has no dispersion, so it binds large fragments too weakly, to the slab and to each other. A star marks what is adsorbed. Energies are electronic, with no zero-point energy unless they say so. PET-MAD ran with D3 dispersion. The slab is Rh100, with its lowest 50 atoms held, in a cell of 1.57 nm² by 25 Å, with a dipole correction. Its k-mesh is 2×2 shifted for structures and 3×3 for energies, which are extrapolated from a Gaussian smearing of 0.2 eV. Each energy had a search for lower electronic states. rev-vdW-DF2's also tested for a magnet, and the other methods have spin only where it found one. In a bond or a structure the slab's atoms are marked (s) and the layer's (l), and z is from the slab's highest atom under the layer alone. Atoms count as bonded within 1.22 times the sum of their covalent radii plus 0.1 Å, and hollows of different stacking aren't told apart. Wavenumbers are with the slab held still, so by the reduced mass the stretch of a bond to one of its atoms is too low, by up to about half where that atom is much the lighter. The layer is held still too, so the stretch of a heavy atom's bond to one of its light atoms can be several times too low. The layer's copies are spectators, and whatever the equation names is added to them. Every structure has that same count, which stay whole on the slab but are arranged anew, and its energy is taken against the layer alone, as its own search arranged it, which needn't be the lowest way. What is added can squeeze the spectators into the rest of a small cell, which can cost more than on a wide face at this coverage. Only a metal atom that is added, bare or in a complex, may bond to spectators, and not if one of its ligands is their like. Any other bond to one counts as another species, and so as another step. Whether such a layer would form, or last at a process's temperature, isn't tested here. Each reactant and product is at its lowest found, in a cell of its own with the whole layer.", "the_layer_alone_in_rev-vdW-DF2": {"copies_by_their_bonds": {"C to 1 Rh (×3); O to 1 Rh; O to 2 Rh": 2}}, "search": "The learned potential PET-MAD began 18 scans and 40 guesses with the bonds half made, tried tops in 64 further arrangements of the spectators, and refined the lowest. DFT tried 3 of its lowest paths, and a lower one may exist. Moves between sites, of the spectators too, are taken to be faster than the step.", "known_errors": ["Against 15 barriers of small molecules on Ru, Rh, Ir and NiAl, derived from measurements (three are those of functionals that match molecular beams, one of them RPBE), the mean absolute error was 0.41 eV (46% of the mean size) in rev-vdW-DF2, 0.50 (55%) in r²SCAN+rVV10, 0.35 (39%) in optB88-vdW and 0.16 (18%) in RPBE. On average rev-vdW-DF2 put the 7 from the gas 0.56 eV (77%) too low, the 5 splittings on the surface 0.29 eV (31%) too low and the 3 recombinations 0.28 eV (22%) too high. In rev-vdW-DF2, 29 differences between them of over 0.2 eV (0.87 on average) were 58% off, and 86% had the right sign. So rev-vdW-DF2 missed our pass mark (0.2 eV and 25%, with differences under 50% off and 85% right in sign). RPBE met it. Trends between faces are barely tested. No measured case had a halogen, a precursor or a large ligand, or was on Mo or a silicide.", "That check is of clean faces. Among spectators only two values were checked, water's binding among O on Ru and CO's barrier to burning among O on Rh (with 0.44 of a layer, against the measured 0.5), and the mean absolute error was 0.18 eV (20% of the mean size) in rev-vdW-DF2, 0.33 (37%) in r²SCAN+rVV10, 0.18 (21%) in optB88-vdW and 0.27 (30%) in RPBE. These are too few for a pass.", "A lower arrangement may exist. A fragment that is no step's reactant has seldom had such a start.", "Of 161 random states and tops on covered faces, a search twice as long from another seed found one lower by over 0.1 eV for 29 (18%), by 1.12 eV at most, and only a higher one for 25. It found one for 1 of the 2 that had none.", "In 14 random cases with no spin in the narrower cells, VASP's r²SCAN+rVV10 gave the saddles' heights over their two ends within 0.008 eV of this program's on average (1.0% of their mean size), and 0.04 eV at worst."], "outcome": "The top is a saddle that was converged on DFT's forces, with a negative curvature along its mode. DFT relaxations from its two sides gave the structures before and after it. Those could stop at 0.05 eV/Å, so either may be a shelf and no true minimum.", "top_above_the_reactants_eV": {"covered": {"rev-vdW-DF2": 0.5, "r²SCAN+rVV10": 0.61, "optB88-vdW": 0.44, "RPBE": 0.46, "range": "0.17 eV, 34% of their mean size (0.17 eV without RPBE)"}, "clean": {"rev-vdW-DF2": 0.39, "r²SCAN+rVV10": 0.49, "optB88-vdW": 0.33, "RPBE": 0.33}}, "top_above_the_free_molecule_eV": {"covered": {"rev-vdW-DF2": -1.29, "r²SCAN+rVV10": -1.41, "optB88-vdW": -1.34, "RPBE": -0.3, "range": "1.11 eV, 102% of their mean size (0.12 eV without RPBE)", "signs": "agree"}, "clean": {"rev-vdW-DF2": -1.17, "r²SCAN+rVV10": -1.28, "optB88-vdW": -1.19, "RPBE": -0.27}}, "top_above_the_products_eV": {"covered": {"rev-vdW-DF2": 1.62, "r²SCAN+rVV10": 1.84, "optB88-vdW": 1.57, "RPBE": 1.5, "range": "0.34 eV, 21% of their mean size (0.27 eV without RPBE)"}, "clean": {"rev-vdW-DF2": 1.69, "r²SCAN+rVV10": 1.92, "optB88-vdW": 1.66, "RPBE": 1.59}}, "reaction_energy_eV": {"covered": {"rev-vdW-DF2": -1.12, "r²SCAN+rVV10": -1.23, "optB88-vdW": -1.13, "RPBE": -1.04, "range": "0.19 eV, 17% of their mean size (0.11 eV without RPBE)", "signs": "agree"}, "clean": {"rev-vdW-DF2": -1.3, "r²SCAN+rVV10": -1.44, "optB88-vdW": -1.33, "RPBE": -1.26}}, "rise_of_the_top_from_the_clean_face_eV": {"rev-vdW-DF2": -0.12, "r²SCAN+rVV10": -0.13, "optB88-vdW": -0.15, "RPBE": -0.03, "range": "0.12 eV, 112% of their mean size (0.03 eV without RPBE)", "signs": "too near zero to tell"}, "rates": {"about": "By transition-state theory, at kT/h over the highest in free energy of the top and the two sides, with no tunnelling, diffusion or count of equivalent paths. Where two fragments meet, a constant is per site, and is to be multiplied by both coverages. The adsorbate's atoms vibrate harmonically on a rigid slab, with imaginary modes and those under 50 cm⁻¹ raised to that, which understates the entropy of what is loosely bound. They leave out the layer's own vibrations and the entropy of its arrangements.", "°C": [200, 300, 400], "forward": {"rev-vdW-DF2_zero_point_change_to_the_top_eV": -0.14, "rev-vdW-DF2_prefactor_over_the_top_at_300_°C_per_s": "1.2e+13", "log10_rate_constant_per_s": {"rev-vdW-DF2": [9.1, 9.9, 10.4], "r²SCAN+rVV10": [7.9, 8.9, 9.6], "optB88-vdW": [9.8, 10.4, 10.9], "RPBE": [9.5, 10.2, 10.8], "range": [1.9, 1.5, 1.3], "range_without_RPBE": [1.9, 1.5, 1.3]}}, "backward": {"rev-vdW-DF2_zero_point_change_to_the_top_eV": -0.04, "rev-vdW-DF2_prefactor_over_the_top_at_300_°C_per_s": "1.5e+13", "log10_rate_constant_per_s": {"rev-vdW-DF2": [-3.7, -0.7, 1.4], "r²SCAN+rVV10": [-6.1, -2.7, -0.3], "optB88-vdW": [-3.2, -0.3, 1.8], "RPBE": [-2.4, 0.3, 2.3], "range": [3.7, 3.0, 2.6], "range_without_RPBE": [2.9, 2.4, 2.1]}}, "from_the_gas": {"about": "Of an ideal gas that is trapped at every collision, and then either leaves or takes this step, on 15 sites a nm². It assumes a free way to where the path begins, which may be a ready hole in the layer, so the real chance may be orders of magnitude lower.", "collisions_per_site_and_s_at_10_Pa": [14000.0, 13000.0, 12000.0], "log10_chance_per_collision_if_the_way_in_is_free": {"rev-vdW-DF2": [0.0, 0.0, 0.0], "r²SCAN+rVV10": [0.0, 0.0, 0.0], "optB88-vdW": [0.0, 0.0, 0.0], "RPBE": [-0.9, -1.4, -1.7], "range": [0.9, 1.4, 1.7], "range_without_RPBE": [0.0, 0.0, 0.0]}}}, "in_rev-vdW-DF2": {"apart": {"N2H4*": "N to 1 Rh (×2)", "NH2*": "N to 2 Rh"}, "along_the_path": {"before": {"eV_against_the_top_on_the_structures_mesh": -0.51, "parting_N1–N4_Å": 1.47, "bonded": "N to 1 Rh (×2)"}, "top": {"eV_against_the_top_on_the_structures_mesh": 0.0, "parting_N1–N4_Å": 2.15, "bonded": "N to 1 Rh (×2)"}, "after": {"eV_against_the_top_on_the_structures_mesh": -1.48, "parting_N1–N4_Å": 4.81, "bonded": "N to 2 Rh (×2)"}}, "at_the_top": {"bonds_to_the_slab_Å": {"N1–Rh(s)": [1.95], "N4–Rh(s)": [1.95]}, "own_bonds_Å": {"N1–H2": 1.02, "N1–H3": 1.02, "N4–H5": 1.02, "N4–H6": 1.03}, "bader_charge_e": -0.1, "bader_charges_e": {"N1": -0.83, "H2": 0.37, "H3": 0.39, "N4": -0.83, "H5": 0.37, "H6": 0.42}, "work_function_eV": {"the_layer_alone": 4.63, "with_it": 4.18}, "wavenumbers_cm-1": "185i 147 176 214 485 495 540 565 633 703 732 813 1397 1439 3270 3332 3448 3459", "to_the_nearest_spectators_Å": ["H6–O(l) 2.03", "N1–O(l) 3.99"], "structure_Å": "N1 0.00 0.00 1.87; H2 0.24 -0.81 2.45; H3 0.06 0.88 2.39; N4 -2.15 -0.02 1.86; H5 -2.36 -0.83 2.45; H6 -2.19 0.89 2.34; Rh(s) 0.27 -0.01 -0.06; Rh(s) -2.39 -0.03 -0.07; O(l) -1.33 2.67 1.91; O(l) 3.88 -0.90 1.54"}}, "notes": ["Some of the clean face's values are from a cell of another width."], "doubts": ["The barrier to getting through the layer from the gas has no estimate here, and may be what limits this step."], "run_times": ["a search for a fragment's layers with the learned potential PET-MAD (226 atoms): 5,466 s on 16 vCPUs (AMD EPYC).", "anneals by molecular dynamics, and relaxations with a learned potential, and not DFT (128 atoms): 128 s on one shared H100.", "relaxations with a learned potential, and not DFT (128 atoms): 2 s on one shared H100.", "rev-vdW-DF2 relaxation of a slab in our DFT code, 4 runs (128 atoms): 183 to 239 s each on 16 vCPUs (AMD EPYC).", "rev-vdW-DF2 single point on a slab in our DFT code, with a search for lower electronic states, 4 runs (128 to 134 atoms): 55 to 999 s each on 16 vCPUs (AMD EPYC).", "a search for a fragment's poses with the learned potential PET-MAD (106 atoms): 312 s on 16 vCPUs (AMD EPYC).", "a search for a step's saddles with the learned potential PET-MAD, 2 runs (106 to 134 atoms): 908 to 3,359 s each on 16 vCPUs (Intel Xeon).", "a search for a fragment's poses among spectators with the learned potential PET-MAD (134 atoms): 573 s on 16 vCPUs (AMD EPYC).", "rev-vdW-DF2 search for a saddle and its ends in our DFT code, with the learned potential PET-MAD choosing the steps (134 atoms): 3,140 s on 16 vCPUs (AMD EPYC).", "r²SCAN+rVV10 single point on a slab in our DFT code, with a search for lower electronic states, 2 runs (128 to 134 atoms): 434 to 747 s each on 16 vCPUs (AMD EPYC, Intel Xeon).", "optB88-vdW single point on a slab in our DFT code, with a search for lower electronic states, 2 runs (128 to 134 atoms): 114 to 198 s each on 16 vCPUs (AMD EPYC).", "RPBE single point on a slab in our DFT code, with a search for lower electronic states, 2 runs (128 to 134 atoms): 96 to 116 s each on 16 vCPUs (AMD EPYC).", "rev-vdW-DF2 force constants of an adsorbate by finite differences in our DFT code (134 atoms): 2,153 s on 16 vCPUs (AMD EPYC)."]}